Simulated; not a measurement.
{"formula": "LaAg3", "space_group": "Cmcm", "property": "orbital make-up of the electronic states", "method": {"name": "r²SCAN, with Löwdin's projections of the states", "program": "our DFT code", "known_error": "In our tests on 61 crystals, our DFT code and VASP agreed within 0.05 eV on a centre and 1 point on a share nine times in ten, but another choice of orbitals often changes a share by 10 to 60% of itself, and typically moves a centre by 0.1 eV, or by 0.3 for an early metal's d and 0.7 for a metal's p."}, "notes": ["Our DFT code projects the states on free atoms' orbitals, made orthogonal by Löwdin's method, and our own script averages over energy, so counts and shares are approximate.", "A shell's centre is the mean energy of the middle 80% of its filled states, over all its element's atoms, and its marks are the means around their 10% and 90% points. Its count includes its share of the bonds, so a formally empty shell has one too.", "Energies are from the Fermi level, and states are counted down to −12 eV, or −17 for La 5d. A shell may have gaps between its marks, so its centre is a mean and needn't be a level. Weight in a distant band can pull a mark far out, and the centre too.", "Densities of states are of both spins, and are converged to about 5%, except beside narrow peaks and in dips. Those at the Fermi level are averaged over about 0.1 eV, so beside a steep edge they take in its tail.", "The rest of the states lies in shells that aren't named, such as most elements' outer s, or in no orbital, as between the atoms. Most metals' empty p shells aren't projected on, so their neighbours' counts and shares take in part of that weight.", "The d shell of La is wide enough to take in part of the neighbours' states, so its weight in the filled states and at the Fermi level can be too high.", "The f shell of La is empty in the free atom, so its count is mixed in from other states, and its weight in the filled states and at the Fermi level depends much on the projection."], "structure": {"cell": {"a": 4.608, "b": 10.595, "c": 7.4}, "sites": [["La", "4c", 0, 0.0844, 0.25], ["Ag", "4c", 0, 0.7917, 0.25], ["Ag", "8f", 0, 0.3726, 0.0574]], "relaxed_in": "r²SCAN", "starting_structure": "a calculated one from the Open Quantum Materials Database"}, "values": {"filled_shells": {"La 5d": {"electrons_per_atom": 2.3, "centre_eV": -2.27, "lower_mark_eV": -5.7, "upper_mark_eV": -0.2}, "La 4f": {"electrons_per_atom": 0.2, "centre_eV": -2.06, "lower_mark_eV": -5.7, "upper_mark_eV": -0.1}, "Ag 4d": {"electrons_per_atom": 9.8, "centre_eV": -5.07, "lower_mark_eV": -6.0, "upper_mark_eV": -4.0}}, "states_at_the_fermi_level_per_eV_per_atom": 0.49, "mean_states_per_eV_per_atom_in_ranges_from_the_fermi_level": {"−1.5 to 0 eV": 0.37, "−0.3 to 0 eV": 0.47, "0 to 0.3 eV": 0.61, "0 to 1.5 eV": 0.78}, "shares_at_the_fermi_level_percent": {"La 5d": 52, "La 4f": 7, "Ag 4d": 5, "the rest": 36}, "states_at_the_fermi_level_per_eV_per_atom_of_its_element": {"La 5d": 1.02, "La 4f": 0.13, "Ag 4d": 0.033}}, "ground_state": {"method": "r²SCAN", "program": "our DFT code", "energy_above_hull_meV_per_atom": 7, "magnetic_order": "none"}, "notes_on_the_results": {"notes": ["Within 1.5 eV of the Fermi level the density of states, per eV and atom and averaged over about 0.1 eV, is highest (1.48) at the upper end of that range. Within 1.5 eV of the Fermi level it is lowest (0.29) at −1.25 eV."]}, "run_times": {"this_property": ["Our DFT code, r²SCAN single point with density of states (8 atoms, 405 k-points, 2,304-point k-mesh for the density of states): 31 s on 16 vCPUs (AMD EPYC)."]}}